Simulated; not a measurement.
{"formula": "Y3CuSnS7", "space_group": "P6_3", "property": "Bader charges", "method": {"name": "r²SCAN, with Bader's analysis of the density", "program": "our DFT code", "known_error": "In our tests on over 100 crystals, our DFT code's and VASP's mean charges of an element differed by 0.01 e in the median, and by about 0.3 e at most, in perchlorates, where our DFT code's match a calculation with all the electrons."}, "notes": ["Sites are numbered by element in the order of the structure's list, and are given only where an element's atoms differ by 0.05 e or more.", "A Bader charge is not an oxidation state: in a salt it's usually smaller, and in an alloy it also counts how the atoms share the space.", "Our own script averages the atoms' charges, and gives any maximum of the density on a bond between two like atoms of a non-metal or metalloid to those atoms.", "The values leave out spin–orbit coupling.", "The remaining notes are on the crystal's structure and ground state.", "r²SCAN puts Cu's and Ag's filled d levels too high, so such a compound's gap is typically 0.6 to 1.1 eV too narrow, and can close."], "values": {"mean_charges_e": {"Y": 2.05, "Cu": 0.38, "Sn": 1.62, "S": -1.16}, "charges_of_unlike_sites_e": {"S1": -1.11, "S2": -1.11, "S3": -1.24}, "mean_basin_volumes_Å3": {"Y": 14.8, "Cu": 13.6, "Sn": 16.1, "S": 26.1}}, "structure": {"cell": {"a": 9.736, "c": 6.26}, "sites": [["Y", "6c", 0.1526, 0.3602, 0], ["Cu", "2a", 0, 0, 0.3846], ["Sn", "2b", "1/3", "2/3", 0.5648], ["S", "2b", "1/3", "2/3", 0.1841], ["S", "6c", 0.0831, 0.5613, 0.745], ["S", "6c", 0.1161, 0.2607, 0.4173]], "relaxed_in": "r²SCAN", "starting_structure": "a calculated one from the Materials Project"}, "ground_state": {"method": "r²SCAN", "program": "our DFT code", "energy_above_hull_meV_per_atom": 15, "magnetic_order": "none"}, "run_times": {"this_property": ["Our DFT code, r²SCAN single point with Bader charges (24 atoms, 96 k-points): 45 s on 4 vCPUs (AMD EPYC)."]}}